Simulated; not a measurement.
{"formula": "Pd8Ga2Ge", "space_group": "Immm", "property": "optical response and colour of a metal", "method": {"name": "r²SCAN", "program": "dft", "known_error": "In our tests on 21 metals, its reflectance near 633 nm missed the measured one by 4 percentage points in the median, but by 19 to 28 in copper, TiN and AuAl₂, and in an earlier test by 38 in VN."}, "notes": ["The spectrum is that of independent particles, without local fields or spin–orbit coupling. The free electrons' damping isn't calculated, but taken as 0.1 eV. The transitions between bands are smeared by 0.1 eV, and their lifetimes, which would smooth peaks and dips, are left out.", "A reflectance is a flat surface's at normal incidence, and the colour is that of its mirror reflection in daylight. They and ε are means over polarisations. The film is free-standing and has that mean ε, and the sunlight is AM1.5G. The sphere is far smaller than the wavelength, and a value for a range is a mean over photon energy.", "The lowest plasmon is taken as the first energy at which ε₁ rises through zero with an ε₂ under 2, or under 5 if that zero is sharp."], "values": {"unscreened_plasma_energy_of_free_electrons_eV": 4.76, "least_unscreened_plasma_energy_over_polarisations_eV": 4.43, "polarisation_of_plasmon_and_onset": "along a", "lowest_plasmon_eV": null, "interband_onset_eV": null, "reflectance_percent": {"450 nm": 58, "550 nm": 62, "633 nm": 63, "650 nm": 63}, "permittivity_at_633_nm": {"ε1": -7.5, "ε2": 21}, "interband_ε2": {"0.5 eV": 62, "0.75 eV": 48, "1 eV": 37, "1.25 eV": 30, "1.5 eV": 26, "2 eV": 20, "3 eV": 10, "5 eV": 5.9}, "plasmonic_quality_−ε1/ε2_at_633_nm": 0.35, "colour_CIELAB": {"L*": 83, "a*": 0, "b*": 4, "C*": 4}, "sunlight_absorbed_by_an_opaque_piece_percent": 35, "daylight_through_a_10_nm_film_percent": 23, "width_of_hyperbolic_range_eV": 0.0, "absorption_of_a_small_sphere_in_water_um2_per_um3": {"400 to 700 nm": 18, "700 to 1350 nm": 4.6}, "mean_interband_ε2_from_800_to_2500_nm": 39}, "structure": {"cell": {"a": 4.101, "b": 7.064, "c": 11.403}, "sites": [["Pd", "4g", 0, 0.3128, 0], ["Pd", "4i", 0, 0, 0.138], ["Pd", "8l", 0, 0.2252, 0.34], ["Ga", "4j", 0.5, 0, 0.3093], ["Ge", "2b", 0, 0.5, 0.5]], "relaxed_in": "r²SCAN", "starting_structure": "a calculated one from the Alexandria database"}, "ground_state": {"method": "r²SCAN", "program": "dft", "energy_above_hull_meV_per_atom": 57, "magnetic_order": "none"}, "notes_on_the_results": {"notes": ["The free electrons' plasma energy is 4.76 eV (4.9 along a, 4.9 along b and 4.4 along c). The plasmon is given for light polarised along a, where the crystal conducts best. That polarisation's ε₁ first rises through zero at 1.58 eV, but with an ε₂ of 25 that is too damped to count as a plasmon. That polarisation has no plasmon up to 24 eV.", "For light polarised along a, the ε₂ of the transitions between bands is already over 1 at 0.3 eV, the lowest energy that is looked at, so no onset is given.", "At 633 nm, depending on the polarisation, it reflects 61% along a, 65% along b and 63% along c, a contrast of 4 points.", "The absorption of a small sphere of it in water has no strong, clear peak between 0.5 and 5 eV, but rises to 66 μm² per μm³ by 5 eV. The sphere's plasmon needs ε₁ near −3.5 and a small ε₂.", "From 5.91 eV to 6.59 eV, ε₁ is negative for one polarisation and positive for another, and that is the widest of several such stretches. But to count as hyperbolic it has to be larger in size than ε₂ in both, and no such range is 0.05 eV wide. Within that stretch it comes nearest at 6.36 eV, where ε is −0.39 + 4.5i along a, −0.22 + 5.0i along b and 0.22 + 5.1i along c.", "The remaining notes are on the crystal's structure and ground state.", "Another structure of this formula, one from Alexandria in space group C2/m, lies 25 meV per atom below the crystal."]}, "run_times": {"this_property": ["r²SCAN single point with independent-particle optics (11 atoms, 432 k-points, 185 bands, k·p interpolation between the k-points): 6.2 min on 4 vCPUs (Intel Xeon)."]}}